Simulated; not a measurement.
{"formula": "Pd5Cd", "space_group": "Cmmm", "property": "relaxed structure and formation energy", "method": {"name": "r²SCAN", "program": "dft", "known_error": "On alloys and other crystals with few anions or none in our tests, it missed measured formation enthalpies by 0.05 eV per atom and volumes by 1.5% on average. Its competing phases and elements may have used any of our builds. Put on one zero, their energies agreed within 0.13 meV per atom in nine of ten, but about one magnetic run in fifty ended in another state."}, "notes": ["A learned potential took the relaxation's first steps, and DFT finished it. No distortion of lower symmetry was looked for, except any that an order of spins or orbitals brings, so the crystal may be unstable against one.", "The hull is built from a list of measured and predicted phases of these elements, in the same method. Most of those were relaxed by a learned potential and then loosely by DFT, which in a few left the potential's cell as it was.", "In our tests the cohesive energies of 22 transition metals missed by 0.4 eV per atom on average, and a compound carries its elements' errors in proportion.", "The states at the Fermi level are averaged over about 0.1 eV.", "A label such as Pd1 counts that element's sites, in the structure's order.", "The formation energy is relative to fcc Pd (ferromagnetic in r²SCAN, unlike the real metal; the moments lower that metal by about 10 meV per Pd atom) and hcp Cd."], "structure": {"cell": {"a": 3.891, "b": 12.005, "c": 3.988}, "sites": [["Pd", "2a", 0, 0, 0], ["Pd", "4i", 0, 0.3316, 0], ["Pd", "4j", 0, 0.1683, 0.5], ["Cd", "2c", 0.5, 0, 0.5]], "relaxed_in": "r²SCAN", "before_relaxation": {"source": "a calculated one from the Alexandria database", "space_group": "Cmmm", "cell": {"a": 3.957, "b": 12.083, "c": 4.017}, "sites": [["Pd", "2a", 0, 0, 0], ["Pd", "4i", 0, 0.3309, 0], ["Pd", "4j", 0, 0.1683, 0.5], ["Cd", "2c", 0.5, 0, 0.5]]}}, "values": {"formation_energy_eV_per_atom": -0.205, "energy_above_hull_meV_per_atom": 0, "cohesive_energy_eV_per_atom": 3.8, "band_gap_eV": 0.0, "states_at_fermi_level_per_eV_per_atom": 1.04, "unenhanced_sommerfeld_coefficient_mJ_per_K2_per_mol_of_atoms": 2.45, "density_g_per_cm3": 11.49, "volume_Å3_per_atom": 15.52, "magnetic_order": "none", "dimensions_of_bonding": 3, "is_polar": false, "nearest_neighbours_Å": {"Pd–Pd": 2.76, "Pd–Cd": 2.79}, "neighbours": {"Pd1": "4 Cd at 2.79 Å and 8 Pd (4 at 2.81 and 4 at 2.84 Å) [cuboctahedron]", "Pd2": "10 Pd at 2.76 to 2.81 Å and 2 Cd at 2.84 Å [cuboctahedron]", "Pd3": "10 Pd at 2.76 to 2.84 Å and 2 Cd at 2.80 Å [cuboctahedron]", "Cd": "12 Pd (4 at 2.79, 4 at 2.80 and 4 at 2.84 Å) [cuboctahedron]"}, "shortest_distances_of_other_pairs_Å": {"Cd–Cd": 3.89}, "lowest_mixture_of_other_formulas": [{"formula": "Pd8Cd", "space_group": "I4/mmm", "share_of_atoms": 0.6, "formation_energy_eV_per_atom": -0.138, "structure_is_from": "OQMD"}, {"formula": "Pd3Cd", "space_group": "I4/mmm", "share_of_atoms": 0.4, "formation_energy_eV_per_atom": -0.3, "structure_is_from": "the Materials Project"}], "energy_above_that_mixture_meV_per_atom": -2}, "notes_on_the_results": {"notes": ["Another structure of this formula, one from Alexandria in space group C2/m, lies 3 meV per atom above the crystal, which counts as a tie, and has nearly the same volume.", "No lower state came from starting with parallel or opposed spins. The first, coarse run had moments, which died in the relaxation."]}, "run_times": {"relaxation_and_ground_state": ["The learned potential PET-MAD, first guess at the structure, which DFT may not use (6 atoms): 16 s on 4 vCPUs (AMD EPYC).", "r²SCAN single point, 11 runs (6 atoms): from 14 s (120 k-points, spin-polarised) to 41 s (324 k-points, spin-polarised, light settings) on 4 vCPUs (Intel Xeon), summing to 4.3 min.", "r²SCAN relaxation, 2 runs (6 atoms, 400 k-points, spin-polarised, 5 steps): 13 to 14 s each on 16 vCPUs (Intel Xeon).", "r²SCAN single point with band energies (6 atoms, 480 k-points, bands at 358 k-points): 9 s on 16 vCPUs (Intel Xeon).", "Together these used 28 vCPU-minutes."]}}